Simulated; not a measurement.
{"formula": "C6H5ClN2O2", "space_group": "P-1", "property": "refractive index and optical absorption", "method": {"name": "r²SCAN+rVV10 by independent particles, moved to HSE06's gap, without excitons, local fields, phonons or spin–orbit coupling", "program": "dft", "known_error": "In our tests on three crystals of molecules or rare-gas atoms the refractive index was 6 to 9% too high, partly because their relaxed cells are denser than the measured ones."}, "notes": ["Local fields, which are strong in a molecule or a molecular ion, would lower the index most along its bonds, and can halve the birefringence, though they hardly changed a carbonate's.", "The onsets rest on HSE06's gap, which is too narrow in such crystals, and leave out excitons, which lower a real edge and so take back much of that error, or reverse it. In our two tests, that gap lay 0.3 and 0.4 eV above the measured edge of absorption.", "Coordinates of k are in the reciprocal axes of the conventional cell.", "The remaining notes are on the crystal's structure and ground state.", "In a crystal of molecules, the gap in r²SCAN+rVV10 was typically 35 to 45% narrower than by G₀W₀ in our tests."], "values": {"refractive_index_at_long_wavelengths": 1.92, "electronic_permittivity": 3.75, "refractive_index_at_589_nm": 2.06, "refractive_index_at_589_nm_by_polarisation": {"at 22° from b": 1.54, "at 31° from c": 2.18, "at 34° from a": 2.46}, "birefringence_at_long_wavelengths": 0.673, "birefringence_at_589_nm": 0.925, "abbe_number": 5.2, "onset_of_direct_absorption_at_1_per_μm_eV": 2.78, "onset_above_band_gap_eV": 0.01, "onset_of_direct_absorption_at_10_per_μm_eV": 2.83, "direct_absorption_at_589_nm_per_μm": 0, "efficiency_of_an_ideal_solar_cell_0.5_μm_thick_by_direct_absorption_percent": 6.1}, "structure": {"cell": {"a": 6.953, "b": 7.076, "c": 7.625, "alpha": 84.73, "beta": 82.07, "gamma": 62.03}, "sites": [["C", "2i", 0.073, 0.1831, 0.2081], ["C", "2i", 0.0908, 0.6995, 0.1298], ["C", "2i", 0.1239, 0.2643, 0.8948], ["C", "2i", 0.1385, 0.7808, 0.8158], ["C", "2i", 0.2008, 0.2057, 0.0624], ["C", "2i", 0.2188, 0.7252, 0.9773], ["H", "2i", 0.1331, 0.1376, 0.3368], ["H", "2i", 0.0959, 0.6137, 0.3923], ["H", "2i", 0.3257, 0.6359, 0.2904], ["H", "2i", 0.3648, 0.1784, 0.0748], ["H", "2i", 0.3816, 0.7004, 0.992], ["O", "2i", 0.2008, 0.3462, 0.6032], ["O", "2i", 0.4548, 0.2434, 0.778], ["N", "2i", 0.1776, 0.6446, 0.2835], ["N", "2i", 0.2661, 0.286, 0.7518], ["Cl", "2i", 0.3067, 0.8051, 0.6351]], "relaxed_in": "r²SCAN+rVV10", "starting_structure": "a measured one from the Crystallography Open Database"}, "ground_state": {"method": "r²SCAN+rVV10", "program": "dft", "energy_above_hull_meV_per_atom": 431, "magnetic_order": "none"}, "notes_on_the_results": {"notes": ["Every transition is moved up by 0.72 eV, which makes the least direct gap 2.78 eV, as in HSE06. That is also its band gap, to within 0.02 eV.", "The transition across r²SCAN+rVV10's least direct gap, at a point near k = (0.21, 0.12, 0.13), is weak: its Kane energy 2|p|²/m is 0.39 eV, as a mean over polarisations. The first transition at that point whose mean Kane energy is 1 eV or more lies 2.54 eV higher. But absorption is strong just above that gap, so the transition across the least direct gap doesn't describe the edge.", "Some polarisation reaches 1 per μm at 2.78 eV, and each has done so by 3.92 eV. But they don't all reach it at once until 4.27 eV.", "Up to 10 eV, the mean ε₂, smoothed by 0.1 eV, has 5 peaks, of which the lowest in energy and the most prominent are 3.8 at 3.0 eV, 5.8 at 4.1 eV, 4.8 at 5.4 eV and 2.2 at 6.4 eV.", "The mean indices, the absorption, its onsets and the efficiency are from n and k averaged over the three principal polarisations, whose permittivities are the eigenvalues of the complex tensor. The electronic permittivity is the mean of those eigenvalues in the static limit, and so needn't be the mean index squared.", "Sunlight (AM1.5G) offers 3.3 mA/cm² above the band gap of 2.77 eV, of which a film 500 nm thick on a mirror, with no reflection at its front, absorbs 2.7. With only the radiative loss of a perfect absorber with that gap, a film's efficiency would be 6.1%.", "At photon energies where a polarisation has a negative ε₁ and an ε₂ under 0.05, it reflects light and hardly absorbs it, so its k counts as zero in the absorption, the onsets and the efficiency.", "The remaining notes are on the crystal's structure and ground state.", "Its volume ends 7% smaller than in the measured structure from which it began. The calculation leaves out thermal and zero-point expansion."]}, "run_times": {"this_property": ["HSE06 single point with band energies (32 atoms, 48 k-points, bands at 7 k-points): 31 s on 32 vCPUs (AMD EPYC).", "r²SCAN+rVV10 single point with independent-particle optics (32 atoms, 48 k-points, 137 bands, k·p interpolation between the k-points): 26 s on 16 vCPUs (AMD EPYC).", "r²SCAN+rVV10 single point with independent-particle optics (32 atoms, 48 k-points, 1 k-point for the optics, 43 empty bands): 21 s on 16 vCPUs (AMD EPYC).", "Together these used 29 vCPU-minutes."]}}